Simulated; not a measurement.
{"formula": "TiPt8Zn2", "space_group": "C2/m", "property": "relaxed structure and formation energy", "method": {"name": "r²SCAN", "program": "our DFT code", "known_error": "On alloys and other crystals with few anions or none in our tests, it missed measured formation enthalpies by 0.05 eV per atom and volumes by 1.5% on average. Its competing phases and elements may have used any of our builds. Put on one zero, their energies agreed within 0.13 meV per atom in nine of ten, but about one magnetic run in fifty ended in another state."}, "notes": ["A learned potential took the relaxation's first steps, and DFT finished it. No distortion of lower symmetry was looked for, except any that an order of spins or orbitals brings, so the crystal may be unstable against one.", "The values with spin–orbit coupling rest on a further run, with no atom moved. All the others leave it out. In our tests on six compounds, our DFT code and VASP differed by 0.01 eV per atom on average in the coupling's effect on the formation energy.", "The hull is built from a list of measured and predicted phases of these elements, in the same method. Most of those were relaxed by a learned potential and then loosely by DFT, which in a few left the potential's cell as it was.", "In our tests the cohesive energies of 22 transition metals missed by 0.4 eV per atom on average, and a compound carries its elements' errors in proportion.", "The states at the Fermi level are averaged over about 0.1 eV.", "A label such as Pt1 counts that element's sites, in the structure's order.", "The formation energy is relative to ω-Ti (lower in r²SCAN than its usual form), fcc Pt and hcp Zn.", "Our list of phases has no other structure of this formula, so none was compared."], "values": {"formation_energy_eV_per_atom": -0.538, "energy_above_hull_meV_per_atom": 97, "cohesive_energy_eV_per_atom": 5.36, "band_gap_eV": 0.0, "states_at_fermi_level_per_eV_per_atom": 0.89, "unenhanced_sommerfeld_coefficient_mJ_per_K2_per_mol_of_atoms": 2.1, "density_g_per_cm3": 17.59, "volume_Å3_per_atom": 14.93, "magnetic_order": "none", "formation_energy_with_spin_orbit_eV_per_atom": -0.518, "band_gap_with_spin_orbit_eV": 0.0, "states_at_fermi_level_with_spin_orbit_per_eV_per_atom": 0.85, "dimensions_of_bonding": 3, "is_polar": false, "nearest_neighbours_Å": {"Pt–Zn": 2.64, "Ti–Pt": 2.7}, "neighbours": {"Ti": "12 Pt at 2.70 to 2.82 Å [cuboctahedron]", "Pt1": "3 Zn (2 at 2.69 and 1 at 2.73 Å), 1 Ti at 2.73 Å and 8 Pt at 2.74 to 2.92 Å [cuboctahedron]", "Pt2": "3 Zn (1 at 2.64 and 2 at 2.84 Å), 1 Ti at 2.70 Å and 8 Pt at 2.73 to 2.83 Å [cuboctahedron]", "Pt3": "3 Zn (1 at 2.73 and 2 at 2.77 Å), 7 Pt at 2.74 to 2.83 Å and 2 Ti at 2.75 Å [cuboctahedron]", "Pt4": "1 Zn at 2.68 Å, 9 Pt at 2.71 to 2.83 Å and 2 Ti at 2.82 Å [cuboctahedron]", "Zn": "10 Pt at 2.64 to 2.84 Å and 2 Zn at 2.86 Å [cuboctahedron]"}, "shortest_distances_of_other_pairs_Å": {"Ti–Zn": 3.84, "Ti–Ti": 3.96}, "lowest_mixture_of_other_formulas": [{"formula": "TiPt6Zn", "space_group": "P4/mmm", "share_of_atoms": 0.727, "formation_energy_eV_per_atom": -0.703, "structure_is_from": "Alexandria"}, {"formula": "Pt3Zn", "space_group": "Pm-3m", "share_of_atoms": 0.182, "formation_energy_eV_per_atom": -0.364, "structure_is_from": "the Materials Project"}, {"formula": "PtZn", "space_group": "P4/mmm", "share_of_atoms": 0.091, "formation_energy_eV_per_atom": -0.632, "structure_is_from": "the Materials Project"}], "energy_above_that_mixture_meV_per_atom": 97}, "structure": {"cell": {"a": 13.957, "b": 3.961, "c": 6.219, "beta": 107.22}, "sites": [["Ti", "2a", 0, 0, 0], ["Pt", "4i", 0.0963, 0, 0.4514], ["Pt", "4i", 0.1809, 0, 0.9245], ["Pt", "4i", 0.3635, 0, 0.8149], ["Pt", "4i", 0.4535, 0, 0.2751], ["Zn", "4i", 0.276, 0, 0.3605]], "relaxed_in": "r²SCAN", "before_relaxation": {"source": "a calculated one from the Alexandria database", "space_group": "C2/m", "cell": {"a": 14.08, "b": 3.986, "c": 6.275, "beta": 107.04}, "sites": [["Ti", "2a", 0, 0, 0], ["Pt", "4i", 0.0955, 0, 0.4511], ["Pt", "4i", 0.1809, 0, 0.923], ["Pt", "4i", 0.3642, 0, 0.8165], ["Pt", "4i", 0.4539, 0, 0.2744], ["Zn", "4i", 0.2756, 0, 0.3605]]}}, "notes_on_the_results": {"notes": ["No lower state came from starting with parallel or opposed spins."]}, "run_times": {"relaxation_and_ground_state": ["The learned potential PET-MAD, first guess at the structure, which DFT may not use (11 atoms): 14 s on 4 vCPUs (AMD EPYC).", "Our DFT code, r²SCAN single point, 2 runs (11 atoms): 19 s (200 k-points, light settings) and 37 s (72 k-points, spin-polarised) on 4 vCPUs (Intel Xeon).", "Our DFT code, r²SCAN single point, 21 runs (11 atoms): from 12 s to 27 s (both of those: 200 k-points, spin-polarised, light settings) on 16 vCPUs (Intel Xeon), summing to 5.9 min.", "Our DFT code, r²SCAN relaxation (11 atoms, 240 k-points, 5 steps): 21 s on 16 vCPUs (Intel Xeon).", "Our DFT code, r²SCAN single point with band energies (11 atoms, 336 k-points, bands at 404 k-points): 25 s on 16 vCPUs (Intel Xeon).", "Our DFT code, r²SCAN single point with density of states (11 atoms, 135 k-points, 1,080-point k-mesh for the density of states): 20 s on 16 vCPUs (Intel Xeon).", "Our DFT code, r²SCAN+SOC single point with density of states (11 atoms, 135 k-points, 1,080-point k-mesh for the density of states): 69 s on 16 vCPUs (Intel Xeon).", "Together these used 2.3 vCPU-hours."]}}